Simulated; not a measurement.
{"formula": "KCrAlH6", "space_group": "P-6m2", "property": "relaxed structure and formation energy", "method": {"name": "r²SCAN", "program": "dft", "known_error": "On compounds other than oxides and halides in our tests, it missed measured formation enthalpies by 0.06 eV per atom and volumes by 1.6% on average. Its competing phases and elements may have used any of our builds. Put on one zero, their energies agreed within 0.13 meV per atom in nine of ten, but about one magnetic run in fifty ended in another state."}, "notes": ["A learned potential took the relaxation's first steps, and DFT finished it. No distortion of lower symmetry was looked for, except any that an order of spins or orbitals brings, so the crystal may be unstable against one.", "The hull is built from a list of measured and predicted phases of these elements, in the same method. Most of those were relaxed by a learned potential and then loosely by DFT, which in a few left the potential's cell as it was.", "In our tests the cohesive energies of 22 transition metals missed by 0.4 eV per atom on average, and a compound carries its elements' errors in proportion.", "The formation energy leaves out zero-point energy, which matters with so much hydrogen.", "Our list of phases has no other structure of this formula, so none was compared.", "Its gap is called direct or indirect in the zone of the magnetic cell, which is twice as large as the crystal's primitive cell and folds its bands.", "r²SCAN can choose the wrong magnetic order, or give one to a crystal that really has none."], "caution": "Some of these results are doubtful; see the notes after them.", "structure": {"cell": {"a": 4.525, "c": 5.492}, "sites": [["K", "1a", 0, 0, 0], ["Cr", "1d", "1/3", "2/3", 0.5], ["Al", "1f", "2/3", "1/3", 0.5], ["H", "6n", 0.4892, 0.5108, 0.2899]], "relaxed_in": "r²SCAN", "before_relaxation": {"source": "a calculated one from the Alexandria database", "space_group": "P-6m2", "cell": {"a": 4.508, "c": 5.459}, "sites": [["K", "1a", 0, 0, 0], ["Cr", "1d", "1/3", "2/3", 0.5], ["Al", "1f", "2/3", "1/3", 0.5], ["H", "6n", 0.4878, 0.5122, 0.285]]}}, "values": {"formation_energy_eV_per_atom": -0.161, "energy_above_hull_meV_per_atom": 27, "cohesive_energy_eV_per_atom": 2.6, "band_gap_eV": 0.15, "gap_is_direct": true, "least_direct_gap_eV": 0.15, "density_g_per_cm3": 2.12, "volume_Å3_per_atom": 10.82, "magnetic_order": "antiferromagnetic", "kind_of_order_is_decided_in_this_method": true, "net_moment_μB_per_formula_unit": 0.0, "dimensions_of_bonding": 3, "is_polar": false, "nearest_neighbours_Å": {"Cr–H": 1.68, "Al–H": 1.81, "K–H": 2.77}, "neighbours": {"K": "12 H at 2.77 Å", "Cr": "6 H at 1.68 Å and 3 Al at 2.61 Å [CrH₆ trigonal prism]", "Al": "6 H at 1.81 Å and 3 Cr at 2.61 Å [AlH₆ trigonal prism]", "H": "1 Cr at 1.68 Å, 1 Al at 1.81 Å and 2 K at 2.77 Å"}, "shortest_distances_of_other_pairs_Å": {"K–Cr": 3.79, "K–Al": 3.79}, "lowest_mixture_of_other_formulas": [{"formula": "KAlH4", "space_group": "Pnma", "share_of_atoms": 0.444, "formation_energy_eV_per_atom": -0.274, "structure_is_from": "the Materials Project"}, {"formula": "KCr2H6", "space_group": "P-4m2", "share_of_atoms": 0.333, "formation_energy_eV_per_atom": -0.147, "structure_is_from": "our own calculations"}, {"formula": "H2", "share_of_atoms": 0.148}, {"formula": "CrAl", "space_group": "Pm-3m", "share_of_atoms": 0.074, "formation_energy_eV_per_atom": -0.232, "structure_is_by_analogy": true}], "energy_above_that_mixture_meV_per_atom": 27}, "notes_on_the_results": {"notes": ["Through its 6 H, Cr shares edges with 3 Al. Through its 6 H, Al shares edges with 3 Cr. That count leaves out K.", "The formation energy is relative to bcc K, antiferromagnetic bcc Cr, fcc Al and H₂ molecules.", "Calculated moments can open a gap as narrow as this crystal's in one that is really a metal, as r²SCAN's do in TaSe₂, though a real gap may also be wider."]}, "run_times": {"relaxation_and_ground_state": ["The learned potential PET-OMat, first guess at the structure, which DFT may not use (9 atoms): 13 s on 4 vCPUs (AMD EPYC).", "r²SCAN single point, 12 runs: from 7 s (9 atoms, 294 k-points, light settings) to 35 s (18 atoms, 256 k-points, spin-polarised) on 4 vCPUs (Intel Xeon), summing to 3.0 min.", "r²SCAN single point, 5 runs (18 atoms, spin-polarised, light settings): from 6 s (144 k-points) to 16 s (432 k-points) on 16 vCPUs, summing to 50 s.", "r²SCAN relaxation (9 atoms, 245 k-points, spin-polarised, 7 steps): 18 s on 4 vCPUs (Intel Xeon).", "r²SCAN single point with band energies (18 atoms, 256 k-points, bands at 72 k-points, spin-polarised): 15 s on 16 vCPUs (Intel Xeon).", "r²SCAN single point with band energies (18 atoms, 256 k-points, bands at 3 k-points, spin-polarised): 12 s on 4 vCPUs (Intel Xeon).", "Together these used 32 vCPU-minutes."]}}